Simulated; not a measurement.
{"step": "COH* → CO* + H*", "face": "Ru(0001)", "about": "Part of a network of reactions for the thermal atomic layer deposition of Ru on itself. The slab was cut from the crystal at rev-vdW-DF2's lattice (a = 2.711, c = 4.276 Å), and is 6.4 Å thick, with its lowest 50% of atoms held. In rev-vdW-DF2's tests of this slab with Cl, CO and an adatom, a finer k-mesh than the energies' moved an energy of adsorption by up to 0.01 eV (0.5%), a wider cell (where the site was the same) by 0.01 eV (0.6%), and more held layers by 0.07 eV (3.3%), where the percentages are of those energies' mean size.", "method": "Plane-wave PAW DFT in our DFT code. rev-vdW-DF2 made the structures and vibrations, from starts that learned potentials proposed, and r²SCAN+rVV10, optB88-vdW and RPBE are single points on those structures. optB88-vdW is close kin to rev-vdW-DF2, so their agreement shows little, and RPBE has no dispersion, so it binds large fragments too weakly. A star marks what is adsorbed. Each fragment is alone in its cell on a clean face, where a film that grows is crowded and rough. Energies are electronic, with no zero-point energy unless they say so. The slab is Ru64, with its lowest 32 atoms held, in a cell of 1.02 nm² by 22.5 Å, with a dipole correction. Its k-mesh is 2×2 shifted for structures and 3×3 shifted for energies, which are extrapolated from a Gaussian smearing of 0.2 eV. Each energy had a search for lower electronic states. rev-vdW-DF2's also tested for a magnet, and the other methods have spin only where it found one. Wavenumbers are with the slab held still, so by the reduced mass the stretch of a bond to one of its atoms is too low, by up to about half where that atom is much the lighter. Reactants and products are each at their lowest found, and apart, from runs that aren't among those timed here. Atoms count as bonded within 1.22 times the sum of their covalent radii plus 0.1 Å, and hollows of different stacking aren't told apart.", "search": "The learned potential PET-MAD began 18 scans and 40 guesses with the bonds half made, and refined the lowest, which it also tried at 24 other places. Another learned potential climbed from 32 copies of the lowest tops. DFT tried 2 of the lowest paths, and a lower one may exist. Moves between sites and conformers are taken to be faster than the step. One calculator jumped between all these structures, which is the likely cause of any warning on its trajectory's energy.", "known_errors": ["Against 15 barriers of small molecules on Ru, Rh, Ir and NiAl, derived from measurements (three are those of functionals that match molecular beams, one of them RPBE), the mean absolute error was 0.41 eV (46% of the mean size) in rev-vdW-DF2, 0.50 (55%) in r²SCAN+rVV10, 0.35 (39%) in optB88-vdW and 0.16 (18%) in RPBE. On average rev-vdW-DF2 put the 7 from the gas 0.56 eV (77%) too low, the 5 splittings on the surface 0.29 eV (31%) too low and the 3 recombinations 0.28 eV (22%) too high. In rev-vdW-DF2, 29 differences between them of over 0.2 eV (0.87 on average) were 58% off, and 86% had the right sign. So rev-vdW-DF2 missed our pass mark (0.2 eV and 25%, with differences under 50% off and 85% right in sign). RPBE met it. Trends between faces are barely tested. No measured case had a halogen, a precursor or a large ligand, or was on Mo or a silicide.", "A random 162 steps were searched again on PET-MAD alone, about three times as hard and from another seed. In rev-vdW-DF2 its top was over 0.1 eV lower (about 14% of a typical barrier) in 24, and that much higher in 11. Only 10 of the lower ones were converged saddles that lead to the products, and those were at most 0.5 eV lower.", "As a test of the program alone, VASP made r²SCAN+rVV10 single points on the same structures for 1099 steps of smaller fragments without spin. Its barriers differed from our DFT code's by a mean 0.004 eV (0.6% of their mean size), and by at most 0.03."], "outcome": "The top is a saddle that was converged on DFT's forces, with a negative curvature along its mode. DFT relaxations from its two sides gave the structures before and after it. Those could stop at 0.05 eV/Å, so either may be a shelf and no true minimum.", "top_above_the_reactants_eV": {"rev-vdW-DF2": 1.0, "r²SCAN+rVV10": 1.03, "optB88-vdW": 1.05, "RPBE": 1.12, "range": "0.12 eV, 11% of their mean size (0.05 eV without RPBE)"}, "reaction_energy_eV": {"rev-vdW-DF2": -0.74, "r²SCAN+rVV10": -0.82, "optB88-vdW": -0.79, "RPBE": -0.88, "range": "0.14 eV, 17% of their mean size (0.08 eV without RPBE)", "signs": "agree"}, "rates": {"about": "By transition-state theory, at kT/h over the highest in free energy of the top and the two sides, with no tunnelling, diffusion or count of equivalent paths. Where two fragments meet, a constant is per site, and is to be multiplied by both coverages. The adsorbate's atoms vibrate harmonically on a rigid slab, with imaginary modes and those under 50 cm⁻¹ raised to that, which understates the entropy of what is loosely bound.", "°C": [200, 300, 400], "forward": {"rev-vdW-DF2_zero_point_change_to_the_top_eV": -0.19, "rev-vdW-DF2_prefactor_over_the_top_at_300_°C_per_s": "3.1e+12", "log10_rate_constant_per_s": {"rev-vdW-DF2": [3.8, 5.3, 6.5], "r²SCAN+rVV10": [3.5, 5.1, 6.2], "optB88-vdW": [3.3, 4.9, 6.1], "RPBE": [2.5, 4.3, 5.5], "range": [1.3, 1.0, 1.0], "range_without_RPBE": [0.5, 0.4, 0.4]}}, "backward": {"rev-vdW-DF2_zero_point_change_to_the_top_eV": -0.1, "rev-vdW-DF2_prefactor_over_the_top_at_300_°C_per_s": "1.9e+12", "log10_rate_constant_per_s": {"rev-vdW-DF2": [-5.3, -2.2, 0.0], "r²SCAN+rVV10": [-6.5, -3.2, -0.8], "optB88-vdW": [-6.4, -3.1, -0.8], "RPBE": [-8.1, -4.5, -2.0], "range": [2.8, 2.3, 2.0], "range_without_RPBE": [1.2, 1.0, 0.8]}}}, "in_rev-vdW-DF2": {"apart": {"COH*": "C to 3 Ru", "CO*": "C to 1 Ru", "H*": "H to 3 Ru"}, "along_the_path": {"before": {"eV_against_the_top_on_the_structures_mesh": -0.98, "parting_O2–H3_Å": 0.98, "bonded": "C to 3 Ru"}, "top": {"eV_against_the_top_on_the_structures_mesh": 0.0, "parting_O2–H3_Å": 1.31, "bonded": "C to 3 Ru"}, "after": {"eV_against_the_top_on_the_structures_mesh": -1.61, "parting_O2–H3_Å": 3.22, "bonded": "C to 3 Ru; H to 3 Ru"}}, "at_the_top": {"bonds_to_the_slab_Å": {"C1–Ru(s)": [1.99, 2.01, 2.13]}, "own_bonds_Å": {"C1–O2": 1.3}, "bader_charge_e": -0.53, "bader_charges_e": {"C1": 0.24, "O2": -0.99, "H3": 0.23}, "work_function_eV": {"clean": 5.3, "with_it": 5.44}, "d_band_centre_of_the_bonded_atoms_when_clean_eV": -1.46, "largest_move_of_a_slab_atom_Å": 0.12, "wavenumbers_cm-1": "1563i 128 201 314 384 439 531 1064 1308", "structure_Å": "C1 0.00 0.00 1.26; O2 -0.86 -0.12 2.23; H3 -1.90 0.42 1.64; Ru(s) 1.34 -0.89 0.09; Ru(s) -0.05 1.61 0.06; Ru(s) -1.48 -0.89 0.02"}}, "run_times": ["a search for a fragment's poses with the learned potential PET-MAD (67 atoms): 118 s on 16 vCPUs (AMD EPYC).", "a search for a step's saddles with the learned potential PET-MAD (67 atoms): 333 s on 16 vCPUs (AMD EPYC).", "rev-vdW-DF2 search for a saddle and its ends in our DFT code, with the learned potential PET-MAD choosing the steps (67 atoms): 427 s on 16 vCPUs (AMD EPYC).", "rev-vdW-DF2 relaxation of a slab in our DFT code (64 atoms): 29 s on 16 vCPUs (AMD EPYC).", "rev-vdW-DF2 single point on a slab in our DFT code, with a search for lower electronic states, 3 runs (64 to 67 atoms): 16 to 310 s each on 16 vCPUs (AMD EPYC).", "r²SCAN+rVV10 single point on a slab in our DFT code, with a search for lower electronic states, 2 runs (64 to 67 atoms): 130 to 134 s each on 16 vCPUs (AMD EPYC).", "optB88-vdW single point on a slab in our DFT code, with a search for lower electronic states, 2 runs (64 to 67 atoms): 32 to 93 s each on 16 vCPUs (AMD EPYC).", "RPBE single point on a slab in our DFT code, with a search for lower electronic states, 2 runs (64 to 67 atoms): 24 to 35 s each on 16 vCPUs (AMD EPYC).", "searches for saddles and their ends with a learned potential, and not DFT (67 atoms): 15 s on one shared H100.", "rev-vdW-DF2 force constants of an adsorbate by finite differences in our DFT code (67 atoms): 183 s on 16 vCPUs (AMD EPYC)."]}